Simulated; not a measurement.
{"formula": "MgF2", "space_group": "P4_2/mnm", "property": "point defect", "of": {"defect": "Zn on Mg's site"}, "method": {"name": "HSE06 supercell at one k-point, with the atoms relaxed from where r²SCAN left them after a search in PBEsol, and corrected for its size, with r²SCAN's changes of energy in a larger supercell of 192 atoms", "program": "VASP 6.6.1, with our DFT code for the band gap and the permittivities, and pydefect 0.10.1 for the correction", "known_error": "This sort of defect wasn't checked systematically, but donors' levels deeper than 0.1 eV were 0.3 eV from measured ones on average, and anion vacancies' 0.5 eV; it binds localised holes less deeply than our study in r²SCAN, by up to 2 eV in the widest gaps; those tests had no larger supercell and no relaxation in the hybrid."}, "notes": ["Charges from +2 to −2 were calculated, in a supercell of 78 atoms whose images lie 9.7 Å apart. There, at one mean-value k-point, away from Γ, VASP relaxed 18 defect structures with PBEsol, and then, with r²SCAN, the best at each charge that the defect held. A relaxation stops, often at its first step in the second functional, once it is predicted to gain under 4 meV more in the first or 8 meV in the second, and that gain is counted. One that runs out of steps may have up to 50 meV left. The size correction (after Kumagai and Oba) uses a static permittivity of 4.6 to 5.4 by axis.", "An electron that might trap itself beside it wasn't sought.", "The remaining notes are on the crystal's structure and ground state.", "The gap of a halide in r²SCAN is typically 25 to 35% too narrow, by our tests."], "caution": "Some of these results are doubtful; see the notes after them.", "values": {"stable_charges": null, "transition_levels": null}, "structure": {"cell": {"a": 4.622, "c": 3.046}, "sites": [["Mg", "2a", 0, 0, 0], ["F", "4f", 0.3029, 0.3029, 0]], "relaxed_in": "r²SCAN", "starting_structure": "a measured one from the Crystallography Open Database"}, "ground_state": {"method": "r²SCAN", "program": "our DFT code", "energy_above_hull_meV_per_atom": 0, "magnetic_order": "none"}, "notes_on_the_results": {"notes": ["VASP then relaxed the perfect cell and five of the defect's structures in HSE06, on the same lattice. The perfect cell's atoms hardly moved. The valence-band top is the perfect cell's highest level, moved by r²SCAN's step from its k-point to the true top, and the gap of 9.5 eV is HSE06's by our DFT code.", "With r²SCAN, VASP also relaxed the states that are stable or nearly so in a larger supercell, of 192 atoms whose images lie 13.1 Å apart, and corrected them likewise. That changed their energies by +0.02 eV at +1, 0.00 eV at 0, −0.03 eV at −1 and 0.00 eV at −2. HSE06 wasn't run in that cell, and its energies at those charges are given the same changes.", "Its levels in HSE06 aren't settled, since the study in r²SCAN, with self-interaction taken out, traps a hole on it, and the hybrid binds it less than that study does, and by under 0.6 eV if at all, starting from a structure from that study.", "Counting from the valence-band top, the study from r²SCAN's energies, in the same gap, has (+1/0) at 2.13 eV; (0/−2) at 9.21 eV. That study's energy at a charge of +1 isn't plain r²SCAN's, whose self-interaction tends to spread a carrier. The trapped hole's energy is taken from its orbital, as calculated in the same structure without that carrier.", "These further numbers aren't settled. By HSE06's own states, at +2, +1, 0, −1 and −2, (+1/0) lies 0.06 eV above the valence-band top, and (0/−2) lies 0.20 eV below the conduction-band bottom."]}, "run_times": {"this_property": ["Our DFT code, r²SCAN single point (6 atoms, 128 k-points): 5 s on 4 vCPUs (Intel Xeon).", "Our DFT code, HSE06 single point with band energies (6 atoms, 108 k-points, bands at 3 k-points): 8 s on 16 vCPUs (Intel Xeon).", "Our DFT code, r²SCAN single point with band energies (6 atoms, 490 k-points, bands at 4 k-points): 4 s on 4 vCPUs (AMD EPYC 9R45).", "Our DFT code, r²SCAN DFPT Γ-point phonons, permittivity and Born charges with their ground state (6 atoms, 128 k-points, 128-point k-mesh for the density and further k-points of its own for the field's response): 30 s on 4 vCPUs (Intel Xeon).", "pydefect, finite-size charge corrections, 32 runs: 2 to 4 s each on 4 vCPUs, summing to 84 s.", "Its runs, timed or not, include those on the perfect crystal, and the semilocal search for the defect's structures."]}}